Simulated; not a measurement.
{"formula": "Na3Mn3FeS8", "space_group": "R-3m", "property": "relaxed structure and formation energy", "method": {"name": "r²SCAN", "program": "dft", "known_error": "On magnetic metals in our tests, it missed measured formation enthalpies by 0.08 eV per atom and volumes by 2% on average. Its competing phases and elements may have used any of our builds. Put on one zero, their energies agreed within 0.13 meV per atom in nine of ten, but about one magnetic run in fifty ended in another state."}, "notes": ["A learned potential took the relaxation's first steps, and DFT finished it. No distortion of lower symmetry was looked for, except any that an order of spins or orbitals brings, so the crystal may be unstable against one.", "The hull is built from a list of measured and predicted phases of these elements, in the same method. Most of those were relaxed by a learned potential and then loosely by DFT, which in a few left the potential's cell as it was.", "In our tests the cohesive energies of 22 transition metals missed by 0.4 eV per atom on average, and a compound carries its elements' errors in proportion.", "The states at the Fermi level are averaged over about 0.1 eV.", "A label such as S1 counts that element's sites, in the structure's order.", "Our list of phases has no other structure of this formula, so none was compared.", "Without a U, r²SCAN can turn an insulating sulfide or selenide with moments into a metal, as r²SCAN did GaV₄S₈ in our tests, though most such metals had no gap in HSE06 either.", "r²SCAN can give a metal moments that are too large, or that the real one lacks, and can choose the wrong order."], "values": {"formation_energy_eV_per_atom": -0.963, "energy_above_hull_meV_per_atom": 57, "cohesive_energy_eV_per_atom": 3.71, "band_gap_eV": 0.0, "states_at_fermi_level_per_eV_per_atom": 0.46, "unenhanced_sommerfeld_coefficient_mJ_per_K2_per_mol_of_atoms": 1.09, "density_g_per_cm3": 3.17, "volume_Å3_per_atom": 19.04, "magnetic_order": "ferrimagnetic", "kind_of_order_is_decided_in_this_method": true, "net_moment_μB_per_formula_unit": 6.15, "dimensions_of_bonding": 3, "is_polar": false, "nearest_neighbours_Å": {"Mn–S": 2.4, "Fe–S": 2.45, "Na–S": 2.8}, "neighbours": {"Na": "6 S (2 at 2.80 and 4 at 2.88 Å) [NaS₆ octahedron, angles 77 to 103°]", "Mn": "6 S (4 at 2.40 and 2 at 2.47 Å) [MnS₆ octahedron, angles 87 to 93°]", "Fe": "6 S at 2.45 Å [FeS₆ octahedron, angles 85 to 95°]", "S1": "3 Mn at 2.47 Å and 3 Na at 2.80 Å", "S2": "2 Mn at 2.40 Å, 1 Fe at 2.45 Å and 2 Na at 2.88 Å"}, "shortest_distances_of_other_pairs_Å": {"Na–Na": 3.53, "Mn–Mn": 3.53, "Mn–Fe": 3.53, "Na–Mn": 3.88, "Na–Fe": 3.88}, "lowest_mixture_of_other_formulas": [{"formula": "NaMnS2", "space_group": "Pmn2_1", "share_of_atoms": 0.8, "formation_energy_eV_per_atom": -1.146, "structure_is_by_analogy": true}, {"formula": "FeS2", "space_group": "Pnnm", "share_of_atoms": 0.2, "formation_energy_eV_per_atom": -0.518, "structure_is_from": "the Materials Project"}], "energy_above_that_mixture_meV_per_atom": 57}, "structure": {"cell": {"a": 7.067, "c": 19.814}, "sites": [["Na", "9d", 0.5, 0, 0.5], ["Mn", "9e", 0.5, 0, 0], ["Fe", "3a", 0, 0, 0], ["S", "6c", 0, 0, 0.2633], ["S", "18h", 0.1701, 0.8299, 0.0654]], "relaxed_in": "r²SCAN", "before_relaxation": {"source": "a calculated one from the Alexandria database", "space_group": "R-3m", "cell": {"a": 6.808, "c": 20.076}, "sites": [["Na", "9d", 0.5, 0, 0.5], ["Mn", "9e", 0.5, 0, 0], ["Fe", "3a", 0, 0, 0], ["S", "6c", 0, 0, 0.2691], ["S", "18h", 0.164, 0.836, 0.0633]]}}, "notes_on_the_results": {"notes": ["Through its 6 S, Na shares edges with 4 Na, 4 Mn and 2 Fe, and corners with 6 Mn. Through its 6 S, Mn shares edges with 4 Na, 4 Mn and 2 Fe, and corners with 6 Na. Through its 6 S, Fe shares edges with 6 Na and 6 Mn.", "The formation energy is relative to bcc Na, antiferromagnetic δ-Mn (lower in r²SCAN than its usual form), ferromagnetic bcc Fe and orthorhombic S₈.", "The FeS₂ in the mixture lies 11 meV per atom below its usual form, which is in space group Pa-3 (COD 7700358)."]}, "run_times": {"relaxation_and_ground_state": ["The learned potential PET-OMat, first guess at the structure, which DFT may not use (15 atoms): 8 s on 4 vCPUs (Intel Xeon).", "r²SCAN single point, 10 runs (15 atoms, spin-polarised): from 17 s (50 k-points) to 32 s (128 k-points, light settings) on 4 vCPUs (Intel Xeon), summing to 4.2 min.", "r²SCAN single point, 20 runs (spin-polarised): from 12 s (15 atoms, 5×5×5 k-mesh, light settings) to 75 s (30 atoms, 64 k-points, light settings) on 16 vCPUs (Intel Xeon), summing to 8.2 min.", "r²SCAN relaxation, with its SCF unconverged (15 atoms, 196 k-points, spin-polarised): 64 s on 16 vCPUs (Intel Xeon).", "r²SCAN relaxation (15 atoms, 196 k-points, spin-polarised, 6 steps): 9.7 min on 16 vCPUs (Intel Xeon).", "r²SCAN relaxation, 6 runs (spin-polarised): from 18 s (15 atoms, 5×5×5 k-mesh, 7 steps) to 4.1 min (15 atoms, 162 k-points, 15 steps) on 16 vCPUs (Intel Xeon), summing to 7.4 min.", "r²SCAN single point with band energies, 2 runs (15 atoms, 400 k-points, spin-polarised): 21 s (bands at 8 k-points) and 40 s (bands at 94 k-points) on 16 vCPUs (Intel Xeon).", "Together these used 7.6 vCPU-hours."]}}